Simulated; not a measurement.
{"formula": "CaTi2Rh2", "space_group": "I4/mmm", "property": "electric field gradients and quadrupole couplings", "method": {"name": "r²SCAN", "program": "dft", "known_error": "In our tests on 74 crystals, 83 quadrupole couplings of various elements lay typically 10% from the measured ones, and within 25% four times in five, though small ones can be far off."}, "notes": ["The gradients are for atoms at rest. Vzz is the tensor's principal value of largest size. A coupling is the size of eQVzz/h, for the isotope's tabulated quadrupole moment Q (Stone, IAEA, INDC(NDS)-0833, 2021)."], "caution": "Some of these results are doubtful; see the notes after them.", "values": {"sites": {"Ca": {"Vzz_1e21_V_per_m2": 0.81, "asymmetry": 0.0, "isotope": "43Ca", "quadrupole_coupling_size_MHz": 0.802, "highest_NQR_line_MHz": 0.172}, "Ti": {"Vzz_1e21_V_per_m2": 3.41, "asymmetry": 0.0, "Vzz_axis": "along c", "isotope": "49Ti", "quadrupole_coupling_size_MHz": 20.4, "highest_NQR_line_MHz": 4.36}, "Rh": {"Vzz_1e21_V_per_m2": -12.3, "asymmetry": 0.0}}}, "structure": {"cell": {"a": 4.205, "c": 10.91}, "sites": [["Ca", "2a", 0, 0, 0], ["Ti", "4d", 0, 0.5, 0.25], ["Rh", "4e", 0, 0, 0.3778]], "relaxed_in": "r²SCAN", "starting_structure": "a calculated one from the Alexandria database"}, "ground_state": {"method": "r²SCAN", "program": "dft", "energy_above_hull_meV_per_atom": 45, "magnetic_order": "none"}, "notes_on_the_results": {"notes": ["At Ca and Rh, a coarser mesh of k-points may change the gradient by up to a quarter, or by 0.04 × 10²¹ V/m² where it is small."]}, "run_times": {"this_property": ["r²SCAN single point with electric field gradients, 2 runs (5 atoms): 18 s (1,944 k-points) and 28 s (4,000 k-points) on 4 vCPUs."]}}